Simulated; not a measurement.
{"formula": "Hf3TiO8", "space_group": "P-1", "property": "a calculation that gave no result", "of": {"calculation": "a search for hops in a learned potential", "settings": {"ion": "O", "by": "interstitial"}}, "method": {"name": "a search for hops in a learned potential, for the crystal as relaxed in r²SCAN", "program": "UPET 0.3.1, and the DFT code"}, "notes": ["The remaining notes are on the crystal's structure and ground state.", "In a wide-gap oxide of Ti, V, Nb, Ta, Mo or W, the gap in r²SCAN is typically 0 to 15% below the measured edge of absorption, by our tests."], "caution": "Some of these results are doubtful; see the notes after them.", "structure": {"cell": {"a": 5.044, "b": 5.26, "c": 10.203, "alpha": 90.66, "beta": 90.83, "gamma": 99.17}, "sites": [["Hf", "2i", 0.2154, 0.2859, 0.4804], ["Hf", "2i", 0.2183, 0.2916, 0.9786], ["Hf", "2i", 0.2201, 0.794, 0.7704], ["Ti", "2i", 0.2484, 0.7938, 0.2731], ["O", "2i", 0.0391, 0.0346, 0.6243], ["O", "2i", 0.0505, 0.0217, 0.1219], ["O", "2i", 0.0613, 0.533, 0.6248], ["O", "2i", 0.0633, 0.5293, 0.1342], ["O", "2i", 0.4273, 0.6471, 0.407], ["O", "2i", 0.426, 0.6567, 0.9168], ["O", "2i", 0.4337, 0.137, 0.3383], ["O", "2i", 0.4449, 0.16, 0.8323]], "relaxed_in": "r²SCAN", "starting_structure": "an ordered model of a disordered alloy, made by putting other elements into a structure from the Materials Project or the Crystallography Open Database and relaxing it with the learned potential PET-OMat"}, "ground_state": {"method": "r²SCAN", "program": "dft", "energy_above_hull_meV_per_atom": 27, "magnetic_order": "none"}, "notes_on_the_results": {"notes": ["No barrier is given for interstitial O, since the search in the learned potential failed to reach the saddle of a hop that may decide the barrier, and a second search, in PET-OMat, gave no sound path either. So DFT had no sound path to calculate. The search ran in the learned potential PET-MAD, in a supercell of 96 atoms that repeats every 10.5 Å, with the crystal's lattice held. The interstitial and its saddles were then relaxed again in a cell of 288 atoms (14.2 Å), whose energies are given. The potential has no notion of charge. The interstitial can rest in several forms. Form A is at (0.39, 0.27, 0.30), with 2 Hf at 2.15 Å and 1 O at 1.48 Å. Form B, which is 0.04 eV higher, is at (0.52, 0.12, 0.41), with 2 Hf at 2.08 to 2.29 Å and 1 O at 1.48 Å. Form C, which is 0.06 eV higher, is at (0.42, 0.52, 0.31), with 1 Ti at 1.94 Å and 1 O at 1.47 Å. Form D, which is 0.11 eV higher, is at (0.63, 0.26, 0.03), with 3 Hf at 2.20 to 2.34 Å and 1 O at 1.48 Å. Form E, which is 0.15 eV higher, is at (0.61, 0.20, 0.56), with 1 Ti at 1.98 Å and 1 O at 1.47 Å. Form F, which is 0.23 eV higher, is at (0.46, 0.04, 0.93), with 2 Hf at 2.08 to 2.23 Å and 1 O at 1.48 Å. Form G, which is 0.26 eV higher, is at (0.00, 0.56, 0.21), with 1 Ti at 1.98 Å, 2 Hf at 2.17 to 2.40 Å and 1 O at 1.46 Å. Form H, which is 0.56 eV higher, is at (0.09, 0.89, 0.42), with 1 Ti at 2.03 Å, 2 Hf at 2.11 to 2.19 Å and 1 O at 1.48 Å. Energies are counted from the interstitial's lowest form. The interstitial's lowest hops are one from form A to form B, in which 2 atoms move together, by 0.90 and 0.84 Å, with its saddle at 0.04 eV; one from form C to form E, in which 2 atoms move together, by 1.21 and 0.92 Å, at 0.18 eV; one from form C to form D, of 2.63 Å, at 0.96 eV in the smaller cell; one from form F to form F, of 1.55 Å, at 0.98 eV in the smaller cell; one from form F to form G, in which 2 atoms move together, by 2.58 and 1.99 Å, at 1.03 eV (1.79 in the smaller cell). A saddle that is given only for the smaller cell couldn't be followed into the larger. Of 80 candidate hops, 11 were followed to a saddle. As the potential relaxes them, without DFT, the hops that it followed to a saddle cross the crystal along [2 0 −1] at 1.24 eV, which fails a check and may be far off. That figure doesn't count as a value. Halfway along, and roughly relaxed by the potential in the smaller cell, 4 hops whose saddles weren't reached lie at 0.11 eV (though its saddle is probably over 0.21), 0.12 eV (though its saddle is probably over 0.21), 0.14 eV (though its saddle is probably over 0.21) and 0.23 eV. The search broke down there, so that is no result. Their bands had their highest images at 1.73 eV, 26.47 eV, 26.27 eV and 11.91 eV when given up, which is no result either. The search was then repeated with PET-OMat as the potential. As the potential relaxes them, without DFT, the hops that it followed to a saddle cross the crystal along b at 0.83 eV, which is at best an upper limit. That figure doesn't count as a value. Halfway along, and roughly relaxed by the potential in the smaller cell, 3 hops whose saddles weren't reached lie at 0.08 eV (though its saddle is probably over 0.22), 0.11 eV (though its saddle is probably over 0.22) and 0.85 eV. The search broke down there, so that is no result. Their bands had their highest images at 22.00 eV, 29.56 eV and 21.52 eV when given up, which is no result either. Every barrier, place, length and energy here, but the perfect crystal's, comes from structures that the learned potential relaxed and DFT didn't. Fixed settings of the search for hops, unless a run says otherwise: BFGS relaxes the defect's forms to 0.015 eV/Å or for 150 steps, whichever comes first. A band starts with 5 to 9 images between its ends, and has springs of 1 eV/Å² and the improved tangent. FIRE moves it to 0.3 eV/Å or for 25 steps, and then, with its top image climbing and looser limits for the others, to 0.04 eV/Å or for 80 steps. A band that passes a resting place is split there. A top image that hasn't settled is then moved on its own, by BFGS. A hop is given up if its ends relax to other places, if over 0.12 eV/Å is left on its top image, or if an atom jumps over 2.2 Å between images. In a larger cell BFGS relaxes each form and saddle to 0.01 eV/Å or for 110 steps, with a saddle kept from moving along its band. Any band still running 120 minutes into the search is stopped, and so is any relaxation at 180 minutes. Within one search, any second potential only recalculates the energies, with no atom moved, and its figures aren't given here.", "In hindsight, the atoms don't move in step in the hop whose moves are 2.58 and 1.99 Å, though they're said to move together. At the top of its path, at least one of them has under a third of the fastest one's pace, for the length of its move."]}, "run_times": {"this_calculation": ["The learned potential PET-MAD, relaxations and nudged elastic bands for an interstitial's hops (97 atoms, at least 11 paths, minima and saddles relaxed again with 289 atoms): 2.1 h on 16 vCPUs (AMD EPYC).", "The learned potential PET-OMat, relaxations and nudged elastic bands for an interstitial's hops (97 atoms, at least 21 paths, minima and saddles relaxed again with 289 atoms): 2.1 h on 16 vCPUs (AMD EPYC).", "Together these used 67 vCPU-hours."]}}